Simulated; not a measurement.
{"formula": "SrRhRuO6", "space_group": "P312", "property": "magnetic ordering temperature, exchange couplings and magnons", "method": {"name": "r²SCAN linear response, with a classical Monte Carlo", "program": "The DFT code and UppASD 6.0.2", "known_error": "On insulators it came within a fifth of the measured ordering temperature for 10 of 16 in our first test, but within a quarter for only 3 of 11 in a second, where it gave 0.5 to 5 times the measured one."}, "notes": ["The spins are turned slightly, with all the electrons free to relax, and the energy is mapped on E = −Σ J e·e over pairs of unit vectors, so a positive J favours parallel spins.", "The response is on a k-mesh of 196 points, with 192 empty bands and a smearing of 0.05 eV.", "The Curie–Weiss temperature is much rougher than an ordering temperature, and can have the wrong sign where couplings compete.", "A coupling's neighbours are the number of such pairs that an atom of its first site has, on average.", "The remaining notes are on the crystal's structure and ground state.", "The ground state leaves out spin–orbit coupling, which is strong on Rh and Ru, and can change or remove the moments, and with them the order and any gap.", "r²SCAN can choose the wrong magnetic order, or give one to a crystal that really has none."], "caution": "Some of these results are doubtful; see the notes after them.", "structure": {"cell": {"a": 5.214, "c": 5.233}, "sites": [["Sr", "1a", 0, 0, 0], ["Rh", "1d", "1/3", "2/3", 0.5], ["Ru", "1f", "2/3", "1/3", 0.5], ["O", "6l", 0.3868, 0.0049, 0.2975]], "relaxed_in": "r²SCAN", "starting_structure": "a calculated one from the Alexandria database"}, "values": {"neel_temperature_K": 284, "mean_field_temperature_K": 532, "curie_weiss_temperature_K": -445, "model_keeps_the_order": true, "magnon_bandwidth_meV": 290, "fastest_magnon_speed_km_per_s": 28, "slowest_magnon_speed_km_per_s": 7.1, "mean_spins_with_what_they_induce_μB": {"Rh": 0.96, "Ru": 1.93}, "chief_couplings": [{"pair": "Rh–Ru", "distance_Å": 3.01, "neighbours": 3, "spins": "opposed", "J_meV": -38.7}, {"pair": "Rh–Ru", "distance_Å": 6.02, "neighbours": 3, "spins": "opposed", "J_meV": -5.3}, {"pair": "Rh–Ru", "distance_Å": 6.04, "neighbours": 6, "spins": "parallel", "J_meV": -0.5}, {"pair": "Ru–Ru", "distance_Å": 5.23, "neighbours": 2, "spins": "opposed", "J_meV": -4.2}]}, "ground_state": {"method": "r²SCAN", "program": "dft", "energy_above_hull_meV_per_atom": 28, "magnetic_order": "antiferromagnetic"}, "notes_on_the_results": {"notes": ["In this calculation it is an insulator. That is judged on a k-mesh, between whose points so narrow a gap may close.", "All of one atom's couplings add up to: Rh +137, Ru +137 meV. In such a sum each counts as positive where it favours this order. The model fades them out between 7 and 14 Å, and each sum is of the faded ones, though the chief couplings are given whole. In the model, parallel spins lie 138 meV per spin above this order, with the structure held.", "In the model this order is stable against every small turn, so no spiral, canting or other order lies lower.", "The magnons are from linear spin-wave theory without anisotropy. The highest magnons lie above this calculation's gap of about 0.25 eV, though the theory assumes that they lie far below the electrons' own excitations. So their bandwidth may be far too high.", "Moments on 4d and 5d elements, here Rh and Ru, often shrink when they're turned far, which this model leaves out. Of the insulators on which we first tested this response against measurement, only one had such spins.", "With the same couplings, quantum spins that all had one S would have mean-field and Curie–Weiss temperatures (S + 1)/S times as large as these classical ones. But the model's moments differ in size, and if the real spins do too, no such factor holds.", "The remaining notes are on the crystal's structure and ground state.", "Without a U, the gap in r²SCAN of a compound with moments on an open d shell can be several times too narrow."]}, "run_times": {"this_property": ["r²SCAN single point (18 atoms, 75 k-points, spin-polarised, light settings): 17 s on 4 vCPUs (AMD EPYC).", "r²SCAN single point with exchange couplings (18 atoms, 196 k-points, spin-polarised): 8.6 min on 16 vCPUs (AMD EPYC).", "UppASD, classical Heisenberg Monte Carlo temperature scan with the model's ground state and spin waves (4 spins and 374 couplings per cell, supercells of some thousands of spins): 30 s on 16 vCPUs (Intel Xeon).", "Together these used 2.4 vCPU-hours."]}}